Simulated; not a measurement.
{"reaction": "[Mn(OH)₃(H₂O)₃] + H⁺ + e⁻ ⇌ [Mn(OH)₂(H₂O)₄]", "what": "Reduction of Mn(III) with only water's ligands, at a net charge of 0, to Mn(II), with a proton for each electron", "about": "An equilibrium in water at 25 °C and infinite dilution, of the sort that decides what wet etches, cleans and polishes dissolve and keep in solution. A complex here has one central atom, and is given in its lowest form found, with whatever number of bound waters that has. Ions and ligands are crossed to fill series, so many of these species would really precipitate, polymerise or react further, or form too slowly to be seen, and none of that is considered.", "series": ["Reduction of M(III) with only water's ligands, at a net charge of 0, to M(II), with a proton for each electron", "Reduction of Mn(III) with only water's ligands, at a net charge of q, to Mn(II), with a proton for each electron"], "method": {"solvent": "There are two models of the water, both inside a continuum. The fuller one gives each solute 12 explicit outer waters, beyond any that are bound to its centre. The other has no outer waters. The continuum has no hydrogen bonds, and hydrates small or highly charged ions too weakly, so without outer waters a reaction that neutralises charge is often too favourable by many powers of ten.", "structures": "The learned potential OrbMol-v2, with a cheap continuum and corrections from DFT, searched the number of bound waters, the donors, the protons' places, the shape and the conformation. The lowest forms were then relaxed in B3LYP-D4 by PySCF, in C-PCM water with SMD's radii, with def2-SVP on H to F, def2-TZVP on heavier atoms (less the main groups' f functions), and diffuse functions on N, chalcogens and halogens. They were ranked by their free energy in ωB97M-V, the main method, less 8 kJ/mol for each bound water, which is our estimate of its gain from outer waters. The lowest was given outer waters, as were any close second and any likely form with one or two more bound waters, which may last only among outer ones. The lowest of those was then taken, by that method and the potential's vibrations, or by DFT's own where those were in doubt. It's used in every method. The model with no outer waters uses the form from which that cluster was begun, which needn't be its own lowest. Except under its clusters, a species is described below as it is with no outer waters.", "outer_waters": "The learned potential searched about 250 arrangements of the outer waters on that form, and B3LYP-D4 relaxed the whole of the likeliest cluster in which the solute keeps its protons and ligands. Its vibrations are from one-sided differences of DFT's forces, less the potential's estimate of their anharmonic error. A solute X has the chemical potential of X(H₂O)₁₂, less that of (H₂O)₁₂ at a twelfth of the liquid's concentration. One minimum so stands for the liquid's many arrangements. Bound waters may come off as it relaxes, which leaves more than 12 outer ones, and those further ones are subtracted at water's own chemical potential. The solute's conformation isn't searched again among the waters, so it may keep an inner hydrogen bond that they would really open. A free ligand, or an ion with only water's ligands, usually has the mean of two or three independent searches. Any CCSD(T) value with outer waters is ωB97M-V's, plus what CCSD(T) changes in the reaction without them, in which each proton is for this counted as H₃O⁺ less H₂O. There is none if a species has another form among the waters.", "free_energies": "All methods share the terms for nuclear motion: a rigid rotor with B3LYP-D4's unscaled harmonic vibrations, from differences of its forces, with Grimme's free-rotor entropy for modes under about 100 cm⁻¹. Small imaginary wavenumbers, which waters' nearly free turns often give, count as real. The terms include the spin's multiplicity and the symmetry number, which for a complex and its clusters is that of its donors on the nearest ideal polyhedron, halved if it's chiral and its ligand isn't. A linear complex has the whole molecule's, if that is larger. Other forms, conformers and orbital degeneracy aren't counted. Solutes are at 1 mol/L, and water is the pure liquid.", "energies": "Final energies are single points by PySCF, in the def2-TZVPD basis with density fitting, in SMD's continuum of water at 25 °C, with SMD18's radii for Br and I and at least 2 Å for each metal. Elements past Kr have def2's scalar-relativistic core potentials, and there is no other relativity, no spin–orbit coupling and no counterpoise correction. The second continuum is C-PCM, with 1.2 times the van der Waals radii (1.32 Å for H, and at least 2.4 Å for metals) and no surface tensions. The values in a vacuum are on the same structures. There most ions with two or more negative charges don't bind their last electrons, which only the basis holds in. Open shells are unrestricted. Several fillings of the centre's open shell were tried where its levels lie close.", "water": "With outer waters, a water molecule's chemical potential is the step from (H₂O)₁₂ to (H₂O)₁₃, by the means of about 16 searches of each. Without them, it's that of one molecule in the continuum, at 55.34 mol/L.", "electrons": "The electron is at the standard hydrogen electrode, with H₂ gas at 1 bar calculated in the same method.", "properties": "Charges, spins and Wiberg's bond orders are of ωB97M-V's orbitals in SMD, in intrinsic atomic orbitals that are built on the free atoms' Hartree–Fock orbitals. The frontier levels are that calculation's too, where the lowest empty one is often a diffuse state, and the dipole is about the centre of mass.", "tests": "Of 464 species that were searched again with twice the starts, 13 came out over 14 kJ/mol lower with outer waters, which is 2.5 powers of ten in a constant, and 13 as much higher. The largest fall was 25 kJ/mol. Of 925 searches of outer waters on ions that had several, 1 ended over 25 kJ/mol above their middle one, or the lower of two. Such a stray is left out, but wouldn't be noticed in a complex with a ligand, which nearly always has only one. In 189 reactions with no outer waters, ωB97M-V/def2-QZVPPD was 2.9 kJ/mol from the main method on average (4.2% of their free energies' mean size). In 189 reactions with no outer waters, ωB97M-V by Psi4 was 0.9 kJ/mol from the main method on average (1.3% of their free energies' mean size).", "runs": "The runs below include those on rival forms, whose warnings needn't apply to the forms that are used."}, "results": [{"model": "with 12 outer waters", "equation": "[Mn(OH)₃(H₂O)₃] + H⁺ + e⁻ ⇌ [Mn(OH)₂(H₂O)₄]", "known_error": "Against 76 potentials that were measured, or follow from measured constants, ωB97M-V's values with 12 outer waters were 0.20 V off on average (34% of their mean size), with a mean error of +0.12. The other methods' average misses were: PBE0-D3(BJ) 0.19, r²SCAN-D4 0.31, CCSD(T) 0.08 (on 12). Between like-charged cases that differ only in the ion or the ligand, the 104 changes were off by 35% of their measured mean size, and 96% of the 83 of 0.2 V or more had the right sign. Within one oxidation state, the 46 changes were off by 14% of their measured mean size, and 100% of the 35 of 0.2 V or more had the right sign. The check of ωB97M-V, whose marks were 0.3 V, 50% and 85%, was passed. For the 4 with this case's charges, the mean error was +0.08. For the 7 with this ion, the mean error was +0.19, with a standard deviation of 0.16. For the 47 with only water's ligands, the mean error was +0.14, with a standard deviation of 0.27.", "scatter": "Independent searches of one solute's outer waters scatter by about 6 kJ/mol, which here is a standard deviation of about 0.06 in the value.", "standard potential against the hydrogen electrode, in V": {"ωB97M-V": 0.87, "PBE0-D3(BJ)": 0.82, "r²SCAN-D4": 0.27}, "agreement": "The 3 methods agree in sign, and span 0.60, or 69% of ωB97M-V's value. They share the structures and the model of the water, whose errors aren't in that spread."}, {"model": "with no outer waters", "equation": "[Mn(OH)₃(H₂O)₃] + H⁺ + e⁻ ⇌ [Mn(OH)₂(H₂O)₃] + H₂O", "known_error": "Against 76 potentials that were measured, or follow from measured constants, ωB97M-V's values with no outer waters were 0.47 V off on average (83% of their mean size), with a mean error of +0.43. The other methods' average misses were: PBE0-D3(BJ) 0.36, r²SCAN-D4 0.27, LC-ωPBE-D3(BJ) 0.44, CCSD(T) 0.29 (on 12). Between like-charged cases that differ only in the ion or the ligand, the 104 changes were off by 29% of their measured mean size, and 99% of the 83 of 0.2 V or more had the right sign. Within one oxidation state, the 46 changes were off by 18% of their measured mean size, and 100% of the 35 of 0.2 V or more had the right sign. The check of ωB97M-V, whose marks were 0.3 V, 50% and 85%, was missed. For the 4 with this case's charges, the mean error was +0.25. For the 7 with this ion, the mean error was +0.57, with a standard deviation of 0.27. For the 47 with only water's ligands, the mean error was +0.43, with a standard deviation of 0.37.", "standard potential against the hydrogen electrode, in V": {"ωB97M-V": 0.72, "PBE0-D3(BJ)": 0.64, "r²SCAN-D4": 0.04, "LC-ωPBE-D3(BJ)": 0.72}, "agreement": "The 4 methods agree in sign, and span 0.68, or 94% of ωB97M-V's value. They share the structures and the model of the water, whose errors aren't in that spread.", "in_another_continuum": {"ωB97M-V in C-PCM": 0.66}}], "change_per_unit_of_pH_V": -0.059, "free_energy's_parts_kJ_per_mol, with H₂ as the reductant": {"ωB97M-V energy in a vacuum": -12.5, "ωB97M-V SMD solvation": -41.1, "B3LYP-D4 nuclear motion, with spin and symmetry": -16.0, "total with no outer waters": -69.6, "ωB97M-V change to the model with outer waters": -14.1, "total with 12 outer waters": -83.7}, "species": [{"species": "[Mn(OH)₃(H₂O)₃]", "spin": "quintet", "spins_tried": ["quintet"], "ωB97M-V_⟨S²⟩": 6.04, "coordination_number": 6, "shape": "octahedral", "opposite_each_other": ["H₂O and H₂O", "H₂O and OH", "OH and OH"], "bonds_to_the_centre": [{"donor": "OH", "B3LYP-D4_lengths_Å": [1.875, 1.879, 1.882], "ωB97M-V_bond_orders": [0.58, 0.52, 0.52]}, {"donor": "H₂O", "B3LYP-D4_lengths_Å": [2.109, 2.379, 2.381], "ωB97M-V_bond_orders": [0.2, 0.12, 0.12]}], "ωB97M-V_charges_e": {"Mn": 1.65, "H₂O, on average": 0.08, "OH, on average": -0.63}, "ωB97M-V_spin_on_the_centre": 3.86, "most_positive_proton": {"on": "O", "ωB97M-V_charge_e": 0.437, "B3LYP-D4_bond_length_Å": 0.972}, "ωB97M-V_levels_eV": {"highest filled": -9.877, "lowest empty": 0.178}, "ωB97M-V_dipole_D": 8.87, "ωB97M-V_SMD_solvation_energy_kJ_per_mol": -168.4, "B3LYP-D4_zero_point_energy_kJ_per_mol": 289.7, "symmetry_number": 2, "searched": {"relaxations by the learned potential": 264, "constitutions ranked by DFT": 8, "forms that DFT began to relax": 6}, "other_forms": [{"form": "[Mn(OH)₃(H₂O)₂]", "spin": "quintet", "shape": "square pyramidal", "donors": {"OH": 3, "H₂O": 2}, "free_energy_above_it_with_no_outer_waters_kJ_per_mol": {"ωB97M-V": -0.7, "PBE0-D3(BJ)": -5.5, "r²SCAN-D4": -2.3, "LC-ωPBE-D3(BJ)": -6.8}}, {"form": "[Mn(OH)₃(H₂O)]", "spin": "quintet", "shape": "square planar", "donors": {"H₂O": 1, "OH": 3}, "free_energy_above_it_with_no_outer_waters_kJ_per_mol": {"ωB97M-V": 17.5, "PBE0-D3(BJ)": 6.4, "r²SCAN-D4": 13.9, "LC-ωPBE-D3(BJ)": 4.1}}], "B3LYP-D4_harmonic_wavenumbers_cm⁻¹": "75 82 93 101 117 121 133 139 157 177 178 187 189 214 224 233 270 314 342 346 431 435 444 494 550 555 624 704 741 861 1570 1571 1573 3742 3760 3761 3803 3808 3812 3817 3838 3839", "B3LYP-D4_atoms_Å": "Mn 0.000 0.000 0.000; O -1.325 -0.002 -1.641; O 0.387 2.266 -0.612; O -0.616 -2.282 0.285; O -1.495 0.534 1.012; O 1.115 0.044 1.506; O 1.320 -0.520 -1.231; H 2.035 -0.174 1.293; H 2.098 -0.947 -0.843; H -1.269 0.709 1.937; H -0.483 -2.803 -0.522; H -1.117 -0.660 -2.325; H -0.441 2.754 -0.745; H 0.845 2.322 -1.466; H -2.256 -0.145 -1.404; H -1.561 -2.375 0.486", "forms_compared_with_outer_waters": {"about": "Each is from its own search, and as DFT left it. Their free energies are by ωB97M-V and the learned potential's vibrations, and are unsure by about 10 kJ/mol. ", "forms": [{"form": "[Mn(OH)₃(H₂O)₃]", "spin": "quintet", "shape": "octahedral", "donors": {"H₂O": 3, "OH": 3}, "free_energy_kJ_per_mol": 0}, {"form": "[Mn(OH)₃(H₂O)₂]", "spin": "quintet", "shape": "square pyramidal", "donors": {"OH": 3, "H₂O": 2}, "free_energy_kJ_per_mol": 1}]}, "its_clusters_with_outer_waters": [{"hydrogen_bonds_given_to_the_outer_waters": 9, "hydrogen_bonds_taken_from_them": 5, "ωB97M-V_charge_on_them_e": 0.01, "B3LYP-D4_bonds_to_the_centre_Å": {"OH": [1.873, 1.911, 1.913], "H₂O": [2.069, 2.349, 2.382]}, "ωB97M-V_chemical_potential_less_that_with_no_outer_waters_kJ_per_mol": -12.5}, {"hydrogen_bonds_given_to_the_outer_waters": 9, "hydrogen_bonds_taken_from_them": 6, "ωB97M-V_charge_on_them_e": -0.03, "B3LYP-D4_bonds_to_the_centre_Å": {"OH": [1.87, 1.902, 1.917], "H₂O": [2.054, 2.343, 2.419]}, "ωB97M-V_chemical_potential_less_that_with_no_outer_waters_kJ_per_mol": -17.5}], "the_first_cluster's_B3LYP-D4_atoms_Å": "Mn 0.000 0.000 0.000; O -0.313 -0.280 -2.026; O 0.968 2.082 -0.632; O -1.052 -2.079 0.294; O -1.741 0.786 0.056; O 0.300 0.284 1.827; O 1.709 -0.841 -0.175; H -0.430 0.756 2.273; H 2.290 -0.646 0.584; H -2.003 0.989 0.980; H -0.528 -2.820 -0.061; H 0.261 0.321 -2.560; H 0.209 2.699 -0.717; H 1.310 1.976 -1.545; H -0.092 -1.195 -2.357; H -1.891 -2.038 -0.216; O -2.210 4.240 1.858; H -2.033 4.012 0.913; H -3.101 4.620 1.864; O 1.647 1.251 -3.190; H 2.258 0.475 -3.118; H 1.732 1.597 -4.091; O 3.671 -4.824 -0.794; H 4.111 -5.037 0.042; H 4.215 -4.099 -1.195; O 0.503 -2.670 -2.928; H -0.085 -3.266 -3.415; H 0.744 -3.134 -2.080; O 2.878 0.076 2.378; H 3.000 -0.653 3.004; H 1.890 0.205 2.319; O -1.535 3.318 -0.641; H -2.004 3.549 -1.456; H -1.717 2.344 -0.474; O 2.899 -1.078 -2.531; H 2.498 -0.954 -1.617; H 2.261 -1.675 -2.965; O -2.029 1.609 2.735; H -2.165 2.565 2.538; H -2.796 1.315 3.275; O 1.277 -3.486 -0.492; H 1.544 -2.547 -0.299; H 2.116 -4.003 -0.547; O 5.010 -2.720 -1.924; H 5.484 -2.930 -2.742; H 4.281 -2.105 -2.196; O -3.389 -1.118 -0.870; H -3.383 -1.080 -1.838; H -2.850 -0.330 -0.578; O -4.177 0.711 4.271; H -3.958 -0.142 4.677; H -4.950 0.520 3.715"}, {"species": "[Mn(OH)₂(H₂O)₃]", "spin": "sextet", "spins_tried": ["sextet"], "ωB97M-V_⟨S²⟩": 8.754, "coordination_number": 5, "shape": "distorted trigonal bipyramidal", "opposite_each_other": ["H₂O and H₂O"], "bonds_to_the_centre": [{"donor": "OH", "B3LYP-D4_lengths_Å": [2.006, 2.006], "ωB97M-V_bond_orders": [0.33, 0.33]}, {"donor": "H₂O", "B3LYP-D4_lengths_Å": [2.251, 2.318, 2.327], "ωB97M-V_bond_orders": [0.13, 0.12, 0.12]}], "ωB97M-V_charges_e": {"Mn": 1.41, "OH, on average": -0.8, "H₂O, on average": 0.07}, "ωB97M-V_spin_on_the_centre": 4.78, "most_positive_proton": {"on": "O", "ωB97M-V_charge_e": 0.43, "B3LYP-D4_bond_length_Å": 0.971}, "ωB97M-V_levels_eV": {"highest filled": -8.433, "lowest empty": 0.56}, "ωB97M-V_dipole_D": 5.99, "ωB97M-V_SMD_solvation_energy_kJ_per_mol": -178.7, "B3LYP-D4_zero_point_energy_kJ_per_mol": 246.3, "symmetry_number": 2, "searched": {"relaxations by the learned potential": 264, "constitutions ranked by DFT": 8, "forms that DFT began to relax": 6}, "other_forms": [{"form": "[Mn(OH)₂(H₂O)₂]", "spin": "sextet", "shape": "tetrahedral", "donors": {"H₂O": 2, "OH": 2}, "free_energy_above_it_with_no_outer_waters_kJ_per_mol": {"ωB97M-V": 4.4, "PBE0-D3(BJ)": -1.3, "r²SCAN-D4": 3.2, "LC-ωPBE-D3(BJ)": -3.1}}, {"form": "[Mn(OH)₂(H₂O)]", "spin": "sextet", "shape": "trigonal planar", "donors": {"OH": 2, "H₂O": 1}, "free_energy_above_it_with_no_outer_waters_kJ_per_mol": {"ωB97M-V": 27.1, "PBE0-D3(BJ)": 15.0, "r²SCAN-D4": 21.7, "LC-ωPBE-D3(BJ)": 12.8}}], "B3LYP-D4_harmonic_wavenumbers_cm⁻¹": "39 51 54 76 94 96 99 107 113 114 132 141 194 228 261 310 322 340 421 434 441 453 462 521 531 1567 1574 1576 3756 3759 3759 3822 3823 3833 3834 3836", "B3LYP-D4_atoms_Å": "Mn 0.000 0.000 0.000; O 1.073 0.947 -1.406; O -0.373 0.244 1.956; O 1.789 -1.387 0.498; O -0.862 -1.915 -0.810; O -2.042 0.848 -0.725; H 0.631 1.683 -1.852; H -1.831 -1.975 -0.810; H -1.958 1.607 -1.325; H 2.065 -1.330 1.427; H -1.092 0.852 2.177; H -2.618 1.160 -0.009; H 2.591 -1.189 -0.013; H -0.552 -2.734 -0.390", "forms_compared_with_outer_waters": {"about": "Each is from its own search, and as DFT left it. Their free energies are by ωB97M-V and the learned potential's vibrations, and are unsure by about 10 kJ/mol. ", "forms": [{"form": "[Mn(OH)₂(H₂O)₄]", "spin": "sextet", "shape": "octahedral", "donors": {"OH": 2, "H₂O": 4}, "free_energy_kJ_per_mol": 0}, {"form": "[Mn(OH)₂(H₂O)₃]", "spin": "sextet", "shape": "trigonal bipyramidal", "donors": {"OH": 2, "H₂O": 3}, "free_energy_kJ_per_mol": 7}]}, "its_clusters_with_outer_waters": [{"its_form_in_this_cluster": {"form": "[Mn(OH)₂(H₂O)₄]", "spin": "sextet", "shape": "octahedral", "donors": {"OH": 2, "H₂O": 4}}, "hydrogen_bonds_given_to_the_outer_waters": 9, "hydrogen_bonds_taken_from_them": 5, "ωB97M-V_charge_on_them_e": -0.1, "B3LYP-D4_bonds_to_the_centre_Å": {"OH": [2.131, 2.134], "H₂O": [2.226, 2.292, 2.305, 2.313]}, "ωB97M-V_chemical_potential_less_that_with_no_outer_waters_kJ_per_mol": -39.9}, {"its_form_in_this_cluster": {"form": "[Mn(OH)₂(H₂O)₄]", "spin": "sextet", "shape": "octahedral", "donors": {"OH": 2, "H₂O": 4}}, "hydrogen_bonds_given_to_the_outer_waters": 8, "hydrogen_bonds_taken_from_them": 6, "ωB97M-V_charge_on_them_e": -0.12, "B3LYP-D4_bonds_to_the_centre_Å": {"OH": [2.115, 2.122], "H₂O": [2.262, 2.293, 2.307, 2.387]}, "ωB97M-V_chemical_potential_less_that_with_no_outer_waters_kJ_per_mol": -36.4}], "the_first_cluster's_B3LYP-D4_atoms_Å": "Mn 0.000 0.000 0.000; O 0.683 0.824 1.843; O -0.708 -0.820 -1.839; O 1.017 -2.070 0.167; O -1.801 -0.543 1.190; O 1.965 0.867 -0.800; O -0.976 1.948 -0.752; H 1.641 0.967 1.845; H -0.927 -0.125 -2.475; H 1.830 -2.114 0.730; H 1.286 -2.312 -0.747; H -2.377 -1.324 1.006; H -2.358 0.196 1.530; H 2.716 0.649 -0.200; H 2.231 0.641 -1.717; H -0.790 2.648 -0.096; H -0.529 2.188 -1.597; O 1.299 -2.178 -2.606; H 1.039 -2.926 -3.163; H 0.433 -1.659 -2.388; O -2.499 -2.714 -2.004; H -1.830 -1.950 -1.962; H -3.246 -2.372 -2.516; O -0.654 3.028 1.779; H -0.292 3.712 2.360; H -0.051 2.206 1.871; O -0.541 -3.812 1.596; H 0.004 -3.255 0.985; H -0.299 -4.728 1.392; O 0.177 2.206 -3.254; H 0.576 3.049 -3.514; H 0.889 1.539 -3.378; O 1.030 -2.756 3.730; H 0.421 -3.181 3.088; H 0.630 -1.864 3.905; O 2.196 0.229 -3.473; H 1.971 -0.725 -3.331; H 2.984 0.249 -4.036; O -0.020 -0.268 4.083; H 0.272 0.182 3.214; H 0.419 0.227 4.790; O 3.743 0.349 1.219; H 4.705 0.410 1.122; H 3.567 -0.563 1.552; O -3.020 1.716 2.180; H -2.218 2.288 2.074; H -3.679 2.093 1.578; O 3.016 -2.177 2.014; H 2.351 -2.404 2.725; H 3.643 -2.915 1.984; O -3.036 -2.924 0.672; H -2.225 -3.362 1.015; H -2.906 -2.903 -0.310"}], "run_times": ["a search by a learned potential (OrbMol-v2, with a cheap continuum), with single points by B3LYP-D4 in C-PCM water in PySCF, 3 runs (3 to 17 atoms): 18 to 194 s each on 8 vCPUs (AMD EPYC).", "relaxation of the likeliest forms by B3LYP-D4 in C-PCM water, in PySCF, 2 runs (16 to 17 atoms): 250 to 690 s each on 8 vCPUs (AMD EPYC).", "a search by a learned potential (OrbMol-v2, with a cheap continuum), with single points and forces by B3LYP-D4 in C-PCM water in PySCF, 2 runs (16 to 17 atoms): 156 to 231 s each on 8 vCPUs (AMD EPYC).", "relaxation of the likeliest forms by B3LYP-D4 in C-PCM water, in PySCF (3 atoms): 17 s on 4 vCPUs (AMD EPYC).", "vibrations by B3LYP-D4 in C-PCM water, in PySCF, 5 runs (2 to 11 atoms): 5 to 266 s each on 4 vCPUs (AMD EPYC).", "def2-TZVPD single points in PySCF, in four functionals in SMD water, and in ωB97M-V also in C-PCM and a vacuum, 9 runs (2 to 16 atoms): 5 to 500 s each on 4 vCPUs (AMD EPYC, Intel Xeon).", "vibrations by B3LYP-D4 in C-PCM water, in PySCF, 3 runs (13 to 16 atoms): 160 to 250 s each on 16 vCPUs (AMD EPYC, Intel Xeon).", "a search of outer waters by a learned potential (OrbMol-v2, with a cheap continuum), 8 runs (49 to 53 atoms): 457 to 1,161 s each on 32 vCPUs (AMD EPYC, Intel Xeon).", "relaxation with outer waters by B3LYP-D4 in C-PCM water, in PySCF, 8 runs (49 to 53 atoms): 683 to 1,407 s each on 16 vCPUs (AMD EPYC, Intel Xeon).", "def2-TZVPD single points in PySCF, in three functionals in SMD water, 8 runs (49 to 53 atoms): 911 to 1,439 s each on 16 vCPUs (AMD EPYC, Intel Xeon).", "vibrations with outer waters by B3LYP-D4 in C-PCM water, in PySCF, 12 runs (52 to 53 atoms): 1,280 to 1,873 s each on 32 vCPUs (AMD EPYC, Intel Xeon).", "a search for forms with more bound waters by a learned potential (OrbMol-v2, with a cheap continuum), with single points by B3LYP-D4 in C-PCM water in PySCF (17 atoms): 46 s on 8 vCPUs (AMD EPYC).", "relaxation by B3LYP-D4 in C-PCM water, in PySCF (2 atoms): 17 s on 4 vCPUs (AMD EPYC)."]}